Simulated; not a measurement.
{"material": "amorphous Al₀.₉Lu₀.₁O₁.₅ on GaN", "family": "amorphous insulators on GaN and silicon carbide", "design": {"channel": "GaN", "host": "Al", "guest": "Lu", "share": 0.1, "nitrogen": 0}, "what": "one periodic stack of amorphous Al₀.₉Lu₀.₁O₁.₅ and GaN(0001), with two interfaces", "formula": "Al45Ga120Lu5H18N120O84", "method": "Quenched from the melt with the learned potential PET-MAD, and partly relaxed in r²SCAN with the channel's inner planes held. The barriers use this stack's line-up, HSE06 edges for the channel, and dielectric-dependent PBE0 edges for the vibrating glass. The channel is two mirrored halves, whose backs are capped with hydrogen and face each other across a gap.", "check_against_measurements": {"summary": "Barriers for holes were compared with 18 photoemission values from three groups, mostly of simple oxides on GaN. A change of insulator within one group's values was 0.63 eV off, against 1.03 eV for predicting no change, but among the metal oxides alone it was hardly better than predicting no change. Barriers for electrons failed the same check (1.6 eV off, no better than no change), and oxynitrides, the interface's own dipole and the other properties are unchecked.", "properties": {"barrier for holes": {"bar": "missed, with an error in a change of 0.63 eV, where 0.5 was allowed and predicting no change gives 1.03", "least_change_taken_as_resolved": "0.65 eV"}}, "failed": {"barrier for electrons": "an error in a change of 1.63 eV, against a bar of 0.50 and 1.60 for predicting no change"}}, "known_limit": "Against 12 measured cases on GaN and SiC, ten of this method's conduction edges were within about 0.8 eV, as often high as low. MgO's was about 3 eV too low, and that of an oxide of Al and Ti 1.5 eV too high. So a change in the barrier for electrons between insulators was no better than predicting none.", "caveats": ["By our own rule, a cell is partly crystallised if its cations' strongest Bragg peak is over half a perfect crystal's. Glassy ones have 0.15 to 0.4 of it, and some lie between.", "The hybrid's gaps of these glasses can miss those of real films by about 2 eV either way. Silica's is 9.9 eV against a measured 8.9 (Afanas'ev and Stesmans, 2000), and MgO's barriers on GaN are 2.3 eV for holes and 0.1 for electrons, against a measured 1.2 and 2.8 (Supardan and colleagues, 2019)."], "against_photoemission": "This very pair wasn't compared. In the check's Al₂O₃ on GaN, the insulator's conduction edge over the channel's valence edge is 0.13 eV above the median of 3 series of measurements (whose values span 0.8 eV), and the barrier for holes is within 0.1 eV of the median of 2 series of measurements (whose values span 0.8 eV). This design may miss by another amount.", "quench_ps": 13.8, "partly_crystallised": false, "strongest_bragg_peak_of_the_cations": 0.17, "barriers_ev": {"electrons": 2.425, "holes": 1.259}, "r2scan_gap_at_one_k_point_ev": 2.137, "largest_force_left_ev_angstrom": 0.164, "structure_from_learned_potential": {"lattice_angstrom": [[9.567, 5.524, 0.0], [-9.567, 5.524, 0.0], [0.0, 0.0, 45.574]], "sites_fractional": [["Ga", 0.0009, 0.5003, 0.6171], ["Ga", 0.1633, 0.8304, 0.6169], ["Ga", 0.9977, 0.9957, 0.6166], ["Ga", 0.1704, 0.3315, 0.6146], ["Ga", 0.3276, 0.6587, 0.6172], ["Ga", 0.3335, 0.1644, 0.6081], ["Ga", 0.5048, 0.5012, 0.6111], ["Ga", 0.6654, 0.8314, 0.6171], ["Ga", 0.5103, 0.0037, 0.6186], ["Ga", 0.671, 0.3336, 0.612], ["Ga", 0.8354, 0.6696, 0.6139], ["Ga", 0.8401, 0.171, 0.6169], ["N", 0.1686, 0.6676, 0.602], ["N", 0.3394, 0.9988, 0.6035], ["N", 0.1648, 0.1613, 0.6009], ["N", 0.3353, 0.4989, 0.6006], ["N", 0.4959, 0.8303, 0.6041], ["N", 0.5011, 0.3307, 0.5996], ["N", 0.668, 0.6703, 0.6], ["N", 0.832, 0.9999, 0.6025], ["N", 0.6702, 0.1658, 0.6012], ["N", 0.8366, 0.5023, 0.6007], ["N", 0.0007, 0.8347, 0.6008], ["N", 0.006, 0.3354, 0.6016], ["Ga", 0.1668, 0.6664, 0.5593], ["Ga", 0.3343, 0.9972, 0.5588], ["Ga", 0.1643, 0.1657, 0.5577], ["Ga", 0.3328, 0.5004, 0.5581], ["Ga", 0.4993, 0.8325, 0.5599], ["Ga", 0.5012, 0.3339, 0.5567], ["Ga", 0.6678, 0.6687, 0.5578], ["Ga", 0.8329, 0.0, 0.5595], ["Ga", 0.6672, 0.1654, 0.5586], ["Ga", 0.8352, 0.5013, 0.5582], ["Ga", 0.0003, 0.8339, 0.5585], ["Ga", 0.0001, 0.3338, 0.559], ["N", 0.0, 0.5, 0.5446], ["N", 0.1667, 0.8333, 0.5446], ["N", 0.0, 0.0, 0.5446], ["N", 0.1667, 0.3333, 0.5446], ["N", 0.3333, 0.6667, 0.5446], ["N", 0.3333, 0.1667, 0.5446], ["N", 0.5, 0.5, 0.5446], ["N", 0.6667, 0.8333, 0.5446], ["N", 0.5, 0.0, 0.5446], ["N", 0.6667, 0.3333, 0.5446], ["N", 0.8333, 0.6667, 0.5446], ["N", 0.8333, 0.1667, 0.5446], ["Ga", 0.0, 0.5, 0.5017], ["Ga", 0.1667, 0.8333, 0.5017], ["Ga", 0.0, 0.0, 0.5017], ["Ga", 0.1667, 0.3333, 0.5017], ["Ga", 0.3333, 0.6667, 0.5017], ["Ga", 0.3333, 0.1667, 0.5017], ["Ga", 0.5, 0.5, 0.5017], ["Ga", 0.6667, 0.8333, 0.5017], ["Ga", 0.5, 0.0, 0.5017], ["Ga", 0.6667, 0.3333, 0.5017], ["Ga", 0.8333, 0.6667, 0.5017], ["Ga", 0.8333, 0.1667, 0.5017], ["N", 0.1667, 0.6667, 0.4876], ["N", 0.3333, 1.0, 0.4876], ["N", 0.1667, 0.1667, 0.4876], ["N", 0.3333, 0.5, 0.4876], ["N", 0.5, 0.8333, 0.4876], ["N", 0.5, 0.3333, 0.4876], ["N", 0.6667, 0.6667, 0.4876], ["N", 0.8333, 1.0, 0.4876], ["N", 0.6667, 0.1667, 0.4876], ["N", 0.8333, 0.5, 0.4876], ["N", 0.0, 0.8333, 0.4876], ["N", 1.0, 0.3333, 0.4876], ["Ga", 0.1667, 0.6667, 0.4447], ["Ga", 0.3333, 1.0, 0.4447], ["Ga", 0.1667, 0.1667, 0.4447], ["Ga", 0.3333, 0.5, 0.4447], ["Ga", 0.5, 0.8333, 0.4447], ["Ga", 0.5, 0.3333, 0.4447], ["Ga", 0.6667, 0.6667, 0.4447], ["Ga", 0.8333, 1.0, 0.4447], ["Ga", 0.6667, 0.1667, 0.4447], ["Ga", 0.8333, 0.5, 0.4447], ["Ga", 0.0, 0.8333, 0.4447], ["Ga", 1.0, 0.3333, 0.4447], ["N", 0.0, 0.5, 0.4306], ["N", 0.1667, 0.8333, 0.4306], ["N", 0.0, 0.0, 0.4306], ["N", 0.1667, 0.3333, 0.4306], ["N", 0.3333, 0.6667, 0.4306], ["N", 0.3333, 0.1667, 0.4306], ["N", 0.5, 0.5, 0.4306], ["N", 0.6667, 0.8333, 0.4306], ["N", 0.5, 0.0, 0.4306], ["N", 0.6667, 0.3333, 0.4306], ["N", 0.8333, 0.6667, 0.4306], ["N", 0.8333, 0.1667, 0.4306], ["Ga", 0.0, 0.5, 0.3877], ["Ga", 0.1667, 0.8333, 0.3877], ["Ga", 0.0, 0.0, 0.3877], ["Ga", 0.1667, 0.3333, 0.3877], ["Ga", 0.3333, 0.6667, 0.3877], ["Ga", 0.3333, 0.1667, 0.3877], ["Ga", 0.5, 0.5, 0.3877], ["Ga", 0.6667, 0.8333, 0.3877], ["Ga", 0.5, 0.0, 0.3877], ["Ga", 0.6667, 0.3333, 0.3877], ["Ga", 0.8333, 0.6667, 0.3877], ["Ga", 0.8333, 0.1667, 0.3877], ["N", 0.1667, 0.6667, 0.3737], ["N", 0.3333, 1.0, 0.3737], ["N", 0.1667, 0.1667, 0.3737], ["N", 0.3333, 0.5, 0.3737], ["N", 0.5, 0.8333, 0.3737], ["N", 0.5, 0.3333, 0.3737], ["N", 0.6667, 0.6667, 0.3737], ["N", 0.8333, 1.0, 0.3737], ["N", 0.6667, 0.1667, 0.3737], ["N", 0.8333, 0.5, 0.3737], ["N", 0.0, 0.8333, 0.3737], ["N", 1.0, 0.3333, 0.3737], ["H", 0.3333, 1.0, 0.3513], ["H", 0.1667, 0.1667, 0.3513], ["H", 0.3333, 0.5, 0.3513], ["H", 0.5, 0.8333, 0.3513], ["H", 0.6667, 0.6667, 0.3513], ["H", 0.6667, 0.1667, 0.3513], ["H", 0.8333, 0.5, 0.3513], ["H", 0.0, 0.8333, 0.3513], ["H", 1.0, 0.3333, 0.3513], ["Ga", 0.0032, 0.5032, 0.0028], ["Ga", 0.1771, 0.8402, 0.0012], ["Ga", 0.0012, 0.9998, 0.0005], ["Ga", 0.1624, 0.3251, 0.9999], ["Ga", 0.3312, 0.6589, 0.0018], ["Ga", 0.3242, 0.161, 0.0024], ["Ga", 0.4971, 0.4961, 0.0014], ["Ga", 0.6673, 0.8307, 0.9989], ["Ga", 0.5094, 0.0017, 0.9965], ["Ga", 0.6684, 0.336, 0.0018], ["Ga", 0.8372, 0.6711, 0.0029], ["Ga", 0.8384, 0.1685, 0.9962], ["N", 0.1713, 0.6701, 0.0152], ["N", 0.3454, 0.0033, 0.0142], ["N", 0.1599, 0.1649, 0.0167], ["N", 0.3306, 0.4936, 0.0148], ["N", 0.4999, 0.8304, 0.012], ["N", 0.4964, 0.3291, 0.0142], ["N", 0.665, 0.6642, 0.014], ["N", 0.8305, 0.9983, 0.0133], ["N", 0.6712, 0.1685, 0.0122], ["N", 0.8356, 0.5027, 0.0157], ["N", 0.0074, 0.8364, 0.0144], ["N", 0.0017, 0.3349, 0.0136], ["Ga", 0.1674, 0.6674, 0.0577], ["Ga", 0.336, 0.0005, 0.0569], ["Ga", 0.1654, 0.1667, 0.0582], ["Ga", 0.3323, 0.4984, 0.0574], ["Ga", 0.5004, 0.8338, 0.0562], ["Ga", 0.4994, 0.3325, 0.0573], ["Ga", 0.6661, 0.6668, 0.0572], ["Ga", 0.833, 0.0004, 0.0562], ["Ga", 0.6675, 0.1661, 0.0559], ["Ga", 0.8337, 0.5002, 0.058], ["Ga", 0.0019, 0.8348, 0.0574], ["Ga", 1.0, 0.3324, 0.0567], ["N", 0.0, 0.5, 0.071], ["N", 0.1667, 0.8333, 0.071], ["N", 0.0, 0.0, 0.071], ["N", 0.1667, 0.3333, 0.071], ["N", 0.3333, 0.6667, 0.071], ["N", 0.3333, 0.1667, 0.071], ["N", 0.5, 0.5, 0.071], ["N", 0.6667, 0.8333, 0.071], ["N", 0.5, 0.0, 0.071], ["N", 0.6667, 0.3333, 0.071], ["N", 0.8333, 0.6667, 0.071], ["N", 0.8333, 0.1667, 0.071], ["Ga", 0.0, 0.5, 0.114], ["Ga", 0.1667, 0.8333, 0.114], ["Ga", 0.0, 0.0, 0.114], ["Ga", 0.1667, 0.3333, 0.114], ["Ga", 0.3333, 0.6667, 0.114], ["Ga", 0.3333, 0.1667, 0.114], ["Ga", 0.5, 0.5, 0.114], ["Ga", 0.6667, 0.8333, 0.114], ["Ga", 0.5, 0.0, 0.114], ["Ga", 0.6667, 0.3333, 0.114], ["Ga", 0.8333, 0.6667, 0.114], ["Ga", 0.8333, 0.1667, 0.114], ["N", 0.1667, 0.6667, 0.128], ["N", 0.3333, 1.0, 0.128], ["N", 0.1667, 0.1667, 0.128], ["N", 0.3333, 0.5, 0.128], ["N", 0.5, 0.8333, 0.128], ["N", 0.5, 0.3333, 0.128], ["N", 0.6667, 0.6667, 0.128], ["N", 0.8333, 1.0, 0.128], ["N", 0.6667, 0.1667, 0.128], ["N", 0.8333, 0.5, 0.128], ["N", 0.0, 0.8333, 0.128], ["N", 1.0, 0.3333, 0.128], ["Ga", 0.1667, 0.6667, 0.171], ["Ga", 0.3333, 1.0, 0.171], ["Ga", 0.1667, 0.1667, 0.171], ["Ga", 0.3333, 0.5, 0.171], ["Ga", 0.5, 0.8333, 0.171], ["Ga", 0.5, 0.3333, 0.171], ["Ga", 0.6667, 0.6667, 0.171], ["Ga", 0.8333, 1.0, 0.171], ["Ga", 0.6667, 0.1667, 0.171], ["Ga", 0.8333, 0.5, 0.171], ["Ga", 0.0, 0.8333, 0.171], ["Ga", 1.0, 0.3333, 0.171], ["N", 0.0, 0.5, 0.185], ["N", 0.1667, 0.8333, 0.185], ["N", 0.0, 0.0, 0.185], ["N", 0.1667, 0.3333, 0.185], ["N", 0.3333, 0.6667, 0.185], ["N", 0.3333, 0.1667, 0.185], ["N", 0.5, 0.5, 0.185], ["N", 0.6667, 0.8333, 0.185], ["N", 0.5, 0.0, 0.185], ["N", 0.6667, 0.3333, 0.185], ["N", 0.8333, 0.6667, 0.185], ["N", 0.8333, 0.1667, 0.185], ["Ga", 0.0, 0.5, 0.228], ["Ga", 0.1667, 0.8333, 0.228], ["Ga", 0.0, 0.0, 0.228], ["Ga", 0.1667, 0.3333, 0.228], ["Ga", 0.3333, 0.6667, 0.228], ["Ga", 0.3333, 0.1667, 0.228], ["Ga", 0.5, 0.5, 0.228], ["Ga", 0.6667, 0.8333, 0.228], ["Ga", 0.5, 0.0, 0.228], ["Ga", 0.6667, 0.3333, 0.228], ["Ga", 0.8333, 0.6667, 0.228], ["Ga", 0.8333, 0.1667, 0.228], ["N", 0.1667, 0.6667, 0.242], ["N", 0.3333, 1.0, 0.242], ["N", 0.1667, 0.1667, 0.242], ["N", 0.3333, 0.5, 0.242], ["N", 0.5, 0.8333, 0.242], ["N", 0.5, 0.3333, 0.242], ["N", 0.6667, 0.6667, 0.242], ["N", 0.8333, 1.0, 0.242], ["N", 0.6667, 0.1667, 0.242], ["N", 0.8333, 0.5, 0.242], ["N", 0.0, 0.8333, 0.242], ["N", 1.0, 0.3333, 0.242], ["H", 0.3333, 1.0, 0.2644], ["H", 0.1667, 0.1667, 0.2644], ["H", 0.3333, 0.5, 0.2644], ["H", 0.5, 0.8333, 0.2644], ["H", 0.6667, 0.6667, 0.2644], ["H", 0.6667, 0.1667, 0.2644], ["H", 0.8333, 0.5, 0.2644], ["H", 0.0, 0.8333, 0.2644], ["H", 1.0, 0.3333, 0.2644], ["Al", 0.2973, 0.5381, 0.7715], ["Al", 0.4448, 0.4623, 0.8194], ["Al", 0.8902, 0.2434, 0.793], ["O", 0.7422, 0.9882, 0.9112], ["O", 0.1923, 0.9908, 0.7595], ["O", 0.6934, 0.4993, 0.7026], ["O", 0.9085, 0.7358, 0.7628], ["O", 0.9993, 0.5266, 0.8661], ["O", 0.2447, 0.3715, 0.7531], ["O", 0.2273, 0.0914, 0.9679], ["O", 0.8673, 0.1917, 0.9579], ["O", 0.0882, 0.3817, 0.7019], ["O", 0.2171, 0.1746, 0.7099], ["Al", 0.1618, 0.3281, 0.8206], ["Al", 0.1375, 0.5353, 0.6796], ["Al", 0.0601, 0.1285, 0.8723], ["Al", 0.7718, 0.8814, 0.885], ["O", 0.3063, 0.2839, 0.8165], ["O", 0.668, 0.341, 0.6528], ["O", 0.1144, 0.7157, 0.8128], ["Al", 0.18, 0.6745, 0.9482], ["O", 0.2996, 0.5939, 0.6572], ["Al", 0.6878, 0.4045, 0.7918], ["Lu", 0.8076, 0.7069, 0.8101], ["Al", 0.5894, 0.8787, 0.9324], ["O", 0.4743, 0.1775, 0.9528], ["O", 0.0123, 0.4055, 0.8118], ["O", 0.446, 0.0653, 0.7543], ["Al", 0.013, 0.9287, 0.7629], ["O", 0.6103, 0.7366, 0.8801], ["O", 0.1539, 0.6874, 0.9118], ["O", 0.4597, 0.4616, 0.9607], ["O", 0.4012, 0.0143, 0.9097], ["O", 0.4552, 0.2783, 0.7312], ["Al", 0.5645, 0.1201, 0.9283], ["Al", 0.6674, 0.495, 0.6658], ["Al", 0.6151, 0.9304, 0.681], ["O", 0.2087, 0.3195, 0.654], ["O", 0.7311, 0.4704, 0.7533], ["O", 0.722, 0.2232, 0.9106], ["O", 0.4756, 0.4796, 0.8578], ["Al", 0.3027, 0.7684, 0.8886], ["O", 0.2314, 0.8477, 0.9612], ["O", 0.9669, 0.9836, 0.9599], ["O", 0.9257, 0.2197, 0.7524], ["O", 0.8511, 0.2073, 0.6563], ["Al", 0.1376, 0.4515, 0.8822], ["O", 0.2756, 0.9921, 0.8133], ["O", 0.6529, 0.8252, 0.6578], ["O", 0.6844, 0.2381, 0.7078], ["O", 0.6915, 0.4093, 0.9636], ["Al", 0.6243, 0.9077, 0.7941], ["Al", 0.83, 0.0462, 0.7375], ["O", 0.5086, 0.4821, 0.6517], ["O", 0.6779, 0.9276, 0.7563], ["O", 0.4905, 0.9519, 0.7964], ["O", 0.6061, 0.5108, 0.8028], ["O", 0.3077, 0.5004, 0.8087], ["O", 0.5579, 0.9944, 0.9555], ["O", 0.0074, 0.5134, 0.6562], ["O", 0.1808, 0.6823, 0.7019], ["O", 0.2569, 0.7853, 0.758], ["Al", 0.0846, 0.3615, 0.7401], ["O", 0.132, 0.5148, 0.759], ["O", 0.7801, 0.014, 0.6999], ["O", 0.8876, 0.0065, 0.8581], ["O", 0.4575, 0.6764, 0.7632], ["O", 0.1401, 0.8434, 0.6547], ["Lu", 0.9875, 0.7147, 0.8892], ["Al", 0.8337, 0.3912, 0.8888], ["Al", 0.3088, 0.4646, 0.9448], ["Al", 0.992, 0.5402, 0.8284], ["O", 0.0155, 0.1834, 0.8061], ["O", 0.2792, 0.9412, 0.7075], ["Al", 0.8799, 0.0079, 0.8182], ["Lu", 0.0514, 0.1765, 0.6844], ["Al", 0.7945, 0.6363, 0.7311], ["O", 0.4901, 0.8312, 0.7098], ["O", 0.7957, 0.6598, 0.6532], ["O", 0.9499, 0.7596, 0.8468], ["Al", 0.5724, 0.1289, 0.7834], ["O", 0.2991, 0.4772, 0.9072], ["O", 0.2896, 0.6205, 0.8678], ["O", 0.6689, 0.8081, 0.9571], ["O", 0.0226, 0.1447, 0.9099], ["O", 0.5696, 0.0375, 0.6593], ["O", 0.3962, 0.4891, 0.7043], ["Al", 0.7094, 0.2195, 0.6714], ["O", 0.199, 0.0517, 0.9158], ["O", 0.438, 0.786, 0.912], ["Al", 0.3006, 0.0213, 0.9425], ["Al", 0.1188, 0.8008, 0.6907], ["O", 0.1511, 0.0426, 0.8586], ["Al", 0.3597, 0.4755, 0.668], ["Al", 0.5746, 0.767, 0.736], ["O", 0.7121, 0.3962, 0.8638], ["Al", 0.8516, 0.539, 0.9494], ["O", 0.1315, 0.3097, 0.8594], ["Al", 0.1148, 0.1234, 0.9404], ["Al", 0.3176, 0.9371, 0.7794], ["Al", 0.6368, 0.3477, 0.7246], ["Al", 0.5294, 0.358, 0.9453], ["O", 0.5179, 0.3734, 0.9093], ["O", 0.7439, 0.2708, 0.7819], ["O", 0.7033, 0.8266, 0.813], ["O", 0.9547, 0.9941, 0.7343], ["O", 0.8517, 0.5306, 0.9124], ["Al", 0.8346, 0.8282, 0.9439], ["O", 0.8492, 0.6909, 0.9615], ["O", 0.9699, 0.9284, 0.8005], ["Al", 0.5469, 0.3682, 0.8727], ["O", 0.5255, 0.2397, 0.8029], ["Lu", 0.0416, 0.6379, 0.7706], ["Lu", 0.8341, 0.8329, 0.684], ["Al", 0.1289, 0.873, 0.8353], ["Al", 0.3147, 0.0889, 0.7304], ["Al", 0.4386, 0.5985, 0.8806], ["O", 0.7651, 0.0731, 0.8064], ["O", 0.2856, 0.6037, 0.9615], ["O", 0.8683, 0.8193, 0.9068], ["Al", 0.8714, 0.1807, 0.9198], ["O", 0.9729, 0.3498, 0.9012], ["O", 0.6988, 0.7262, 0.7225], ["Al", 0.3378, 0.3411, 0.725], ["O", 0.2249, 0.8625, 0.8688], ["O", 0.9521, 0.7445, 0.7065], ["O", 0.176, 0.3016, 0.9588], ["O", 0.9838, 0.0017, 0.6567], ["O", 0.8569, 0.5306, 0.8056], ["Al", 0.3276, 0.8195, 0.7219], ["Al", 0.2897, 0.0464, 0.8827], ["O", 0.0095, 0.5569, 0.9634], ["O", 0.4217, 0.1901, 0.8614], ["Al", 0.3674, 0.1695, 0.824]]}, "structure_after_r2scan": {"lattice_angstrom": [[9.567, 5.524, 0.0], [-9.567, 5.524, 0.0], [0.0, 0.0, 45.574]], "sites_fractional": [["Ga", 0.9982, 0.4993, 0.6172], ["Ga", 0.1612, 0.8302, 0.6169], ["Ga", 0.9947, 0.995, 0.617], ["Ga", 0.1688, 0.3308, 0.6152], ["Ga", 0.3246, 0.6579, 0.6174], ["Ga", 0.3315, 0.1645, 0.609], ["Ga", 0.5025, 0.5011, 0.6117], ["Ga", 0.6612, 0.8303, 0.6172], ["Ga", 0.5065, 0.003, 0.6183], ["Ga", 0.6684, 0.3329, 0.6123], ["Ga", 0.8329, 0.669, 0.6143], ["Ga", 0.8368, 0.1702, 0.6171], ["N", 0.1662, 0.6668, 0.6021], ["N", 0.3368, 0.9988, 0.6032], ["N", 0.1626, 0.1607, 0.6012], ["N", 0.3333, 0.4986, 0.6008], ["N", 0.4926, 0.8299, 0.6038], ["N", 0.4989, 0.331, 0.5998], ["N", 0.6654, 0.6699, 0.6], ["N", 0.829, 0.9988, 0.6026], ["N", 0.6674, 0.1654, 0.6011], ["N", 0.8342, 0.5017, 0.6008], ["N", 0.9981, 0.8342, 0.6009], ["N", 0.0043, 0.3345, 0.6018], ["Ga", 0.1666, 0.6664, 0.5595], ["Ga", 0.3342, 0.9976, 0.559], ["Ga", 0.164, 0.1656, 0.558], ["Ga", 0.3326, 0.5004, 0.5584], ["Ga", 0.4987, 0.8324, 0.56], ["Ga", 0.5009, 0.3339, 0.5571], ["Ga", 0.6676, 0.6687, 0.558], ["Ga", 0.8324, 0.9999, 0.5597], ["Ga", 0.667, 0.1655, 0.5587], ["Ga", 0.8349, 0.5013, 0.5585], ["Ga", 0.9997, 0.8338, 0.5588], ["Ga", 0.0001, 0.3337, 0.5593], ["N", 0.0, 0.5, 0.5446], ["N", 0.1667, 0.8333, 0.5446], ["N", 0.0, 0.0, 0.5446], ["N", 0.1667, 0.3333, 0.5446], ["N", 0.3333, 0.6667, 0.5446], ["N", 0.3333, 0.1667, 0.5446], ["N", 0.5, 0.5, 0.5446], ["N", 0.6667, 0.8333, 0.5446], ["N", 0.5, 0.0, 0.5446], ["N", 0.6667, 0.3333, 0.5446], ["N", 0.8333, 0.6667, 0.5446], ["N", 0.8333, 0.1667, 0.5446], ["Ga", 0.0, 0.5, 0.5017], ["Ga", 0.1667, 0.8333, 0.5017], ["Ga", 0.0, 0.0, 0.5017], ["Ga", 0.1667, 0.3333, 0.5017], ["Ga", 0.3333, 0.6667, 0.5017], ["Ga", 0.3333, 0.1667, 0.5017], ["Ga", 0.5, 0.5, 0.5017], ["Ga", 0.6667, 0.8333, 0.5017], ["Ga", 0.5, 0.0, 0.5017], ["Ga", 0.6667, 0.3333, 0.5017], ["Ga", 0.8333, 0.6667, 0.5017], ["Ga", 0.8333, 0.1667, 0.5017], ["N", 0.1667, 0.6667, 0.4876], ["N", 0.3333, 1.0, 0.4876], ["N", 0.1667, 0.1667, 0.4876], ["N", 0.3333, 0.5, 0.4876], ["N", 0.5, 0.8333, 0.4876], ["N", 0.5, 0.3333, 0.4876], ["N", 0.6667, 0.6667, 0.4876], ["N", 0.8333, 1.0, 0.4876], ["N", 0.6667, 0.1667, 0.4876], ["N", 0.8333, 0.5, 0.4876], ["N", 0.0, 0.8333, 0.4876], ["N", 1.0, 0.3333, 0.4876], ["Ga", 0.1667, 0.6667, 0.4447], ["Ga", 0.3333, 1.0, 0.4447], ["Ga", 0.1667, 0.1667, 0.4447], ["Ga", 0.3333, 0.5, 0.4447], ["Ga", 0.5, 0.8333, 0.4447], ["Ga", 0.5, 0.3333, 0.4447], ["Ga", 0.6667, 0.6667, 0.4447], ["Ga", 0.8333, 1.0, 0.4447], ["Ga", 0.6667, 0.1667, 0.4447], ["Ga", 0.8333, 0.5, 0.4447], ["Ga", 0.0, 0.8333, 0.4447], ["Ga", 1.0, 0.3333, 0.4447], ["N", 0.0, 0.5, 0.4306], ["N", 0.1667, 0.8333, 0.4306], ["N", 0.0, 0.0, 0.4306], ["N", 0.1667, 0.3333, 0.4306], ["N", 0.3333, 0.6667, 0.4306], ["N", 0.3333, 0.1667, 0.4306], ["N", 0.5, 0.5, 0.4306], ["N", 0.6667, 0.8333, 0.4306], ["N", 0.5, 0.0, 0.4306], ["N", 0.6667, 0.3333, 0.4306], ["N", 0.8333, 0.6667, 0.4306], ["N", 0.8333, 0.1667, 0.4306], ["Ga", 0.0, 0.5, 0.3877], ["Ga", 0.1667, 0.8333, 0.3877], ["Ga", 0.0, 0.0, 0.3877], ["Ga", 0.1667, 0.3333, 0.3877], ["Ga", 0.3333, 0.6667, 0.3877], ["Ga", 0.3333, 0.1667, 0.3877], ["Ga", 0.5, 0.5, 0.3877], ["Ga", 0.6667, 0.8333, 0.3877], ["Ga", 0.5, 0.0, 0.3877], ["Ga", 0.6667, 0.3333, 0.3877], ["Ga", 0.8333, 0.6667, 0.3877], ["Ga", 0.8333, 0.1667, 0.3877], ["N", 0.1667, 0.6667, 0.3737], ["N", 0.3333, 1.0, 0.3737], ["N", 0.1667, 0.1667, 0.3737], ["N", 0.3333, 0.5, 0.3737], ["N", 0.5, 0.8333, 0.3737], ["N", 0.5, 0.3333, 0.3737], ["N", 0.6667, 0.6667, 0.3737], ["N", 0.8333, 1.0, 0.3737], ["N", 0.6667, 0.1667, 0.3737], ["N", 0.8333, 0.5, 0.3737], ["N", 0.0, 0.8333, 0.3737], ["N", 1.0, 0.3333, 0.3737], ["H", 0.3333, 1.0, 0.3513], ["H", 0.1667, 0.1667, 0.3513], ["H", 0.3333, 0.5, 0.3513], ["H", 0.5, 0.8333, 0.3513], ["H", 0.6667, 0.6667, 0.3513], ["H", 0.6667, 0.1667, 0.3513], ["H", 0.8333, 0.5, 0.3513], ["H", 0.0, 0.8333, 0.3513], ["H", 1.0, 0.3333, 0.3513], ["Ga", 0.0063, 0.5068, 0.0009], ["Ga", 0.1764, 0.8397, 0.0005], ["Ga", 0.0016, 0.0006, 0.0002], ["Ga", 0.1617, 0.3259, 0.0003], ["Ga", 0.3298, 0.6584, 0.0021], ["Ga", 0.3239, 0.1617, 0.0018], ["Ga", 0.497, 0.497, 0.0015], ["Ga", 0.6648, 0.8323, 0.9985], ["Ga", 0.507, 0.0015, 0.9962], ["Ga", 0.6693, 0.3373, 0.0012], ["Ga", 0.8369, 0.6715, 0.0023], ["Ga", 0.8373, 0.17, 0.9967], ["N", 0.1715, 0.6715, 0.0153], ["N", 0.3439, 0.0038, 0.0141], ["N", 0.1596, 0.1658, 0.0169], ["N", 0.3306, 0.4938, 0.0152], ["N", 0.4985, 0.8309, 0.0123], ["N", 0.4971, 0.3299, 0.0141], ["N", 0.6654, 0.6661, 0.0137], ["N", 0.8298, 0.9988, 0.0133], ["N", 0.6693, 0.1688, 0.0123], ["N", 0.8372, 0.5042, 0.0151], ["N", 0.0069, 0.8367, 0.0141], ["N", 0.002, 0.3376, 0.0135], ["Ga", 0.167, 0.6674, 0.0575], ["Ga", 0.3358, 0.0005, 0.0566], ["Ga", 0.1653, 0.1667, 0.0582], ["Ga", 0.3322, 0.4984, 0.0575], ["Ga", 0.5002, 0.834, 0.0561], ["Ga", 0.4994, 0.3324, 0.057], ["Ga", 0.6663, 0.6672, 0.0569], ["Ga", 0.8328, 0.0005, 0.0561], ["Ga", 0.6671, 0.1662, 0.0558], ["Ga", 0.8342, 0.5005, 0.0575], ["Ga", 0.0019, 0.8348, 0.0571], ["Ga", 0.0001, 0.3333, 0.0564], ["N", 0.0, 0.5, 0.071], ["N", 0.1667, 0.8333, 0.071], ["N", 0.0, 0.0, 0.071], ["N", 0.1667, 0.3333, 0.071], ["N", 0.3333, 0.6667, 0.071], ["N", 0.3333, 0.1667, 0.071], ["N", 0.5, 0.5, 0.071], ["N", 0.6667, 0.8333, 0.071], ["N", 0.5, 0.0, 0.071], ["N", 0.6667, 0.3333, 0.071], ["N", 0.8333, 0.6667, 0.071], ["N", 0.8333, 0.1667, 0.071], ["Ga", 0.0, 0.5, 0.114], ["Ga", 0.1667, 0.8333, 0.114], ["Ga", 0.0, 0.0, 0.114], ["Ga", 0.1667, 0.3333, 0.114], ["Ga", 0.3333, 0.6667, 0.114], ["Ga", 0.3333, 0.1667, 0.114], ["Ga", 0.5, 0.5, 0.114], ["Ga", 0.6667, 0.8333, 0.114], ["Ga", 0.5, 0.0, 0.114], ["Ga", 0.6667, 0.3333, 0.114], ["Ga", 0.8333, 0.6667, 0.114], ["Ga", 0.8333, 0.1667, 0.114], ["N", 0.1667, 0.6667, 0.128], ["N", 0.3333, 1.0, 0.128], ["N", 0.1667, 0.1667, 0.128], ["N", 0.3333, 0.5, 0.128], ["N", 0.5, 0.8333, 0.128], ["N", 0.5, 0.3333, 0.128], ["N", 0.6667, 0.6667, 0.128], ["N", 0.8333, 1.0, 0.128], ["N", 0.6667, 0.1667, 0.128], ["N", 0.8333, 0.5, 0.128], ["N", 0.0, 0.8333, 0.128], ["N", 1.0, 0.3333, 0.128], ["Ga", 0.1667, 0.6667, 0.171], ["Ga", 0.3333, 1.0, 0.171], ["Ga", 0.1667, 0.1667, 0.171], ["Ga", 0.3333, 0.5, 0.171], ["Ga", 0.5, 0.8333, 0.171], ["Ga", 0.5, 0.3333, 0.171], ["Ga", 0.6667, 0.6667, 0.171], ["Ga", 0.8333, 1.0, 0.171], ["Ga", 0.6667, 0.1667, 0.171], ["Ga", 0.8333, 0.5, 0.171], ["Ga", 0.0, 0.8333, 0.171], ["Ga", 1.0, 0.3333, 0.171], ["N", 0.0, 0.5, 0.185], ["N", 0.1667, 0.8333, 0.185], ["N", 0.0, 0.0, 0.185], ["N", 0.1667, 0.3333, 0.185], ["N", 0.3333, 0.6667, 0.185], ["N", 0.3333, 0.1667, 0.185], ["N", 0.5, 0.5, 0.185], ["N", 0.6667, 0.8333, 0.185], ["N", 0.5, 0.0, 0.185], ["N", 0.6667, 0.3333, 0.185], ["N", 0.8333, 0.6667, 0.185], ["N", 0.8333, 0.1667, 0.185], ["Ga", 0.0, 0.5, 0.228], ["Ga", 0.1667, 0.8333, 0.228], ["Ga", 0.0, 0.0, 0.228], ["Ga", 0.1667, 0.3333, 0.228], ["Ga", 0.3333, 0.6667, 0.228], ["Ga", 0.3333, 0.1667, 0.228], ["Ga", 0.5, 0.5, 0.228], ["Ga", 0.6667, 0.8333, 0.228], ["Ga", 0.5, 0.0, 0.228], ["Ga", 0.6667, 0.3333, 0.228], ["Ga", 0.8333, 0.6667, 0.228], ["Ga", 0.8333, 0.1667, 0.228], ["N", 0.1667, 0.6667, 0.242], ["N", 0.3333, 1.0, 0.242], ["N", 0.1667, 0.1667, 0.242], ["N", 0.3333, 0.5, 0.242], ["N", 0.5, 0.8333, 0.242], ["N", 0.5, 0.3333, 0.242], ["N", 0.6667, 0.6667, 0.242], ["N", 0.8333, 1.0, 0.242], ["N", 0.6667, 0.1667, 0.242], ["N", 0.8333, 0.5, 0.242], ["N", 0.0, 0.8333, 0.242], ["N", 1.0, 0.3333, 0.242], ["H", 0.3333, 1.0, 0.2644], ["H", 0.1667, 0.1667, 0.2644], ["H", 0.3333, 0.5, 0.2644], ["H", 0.5, 0.8333, 0.2644], ["H", 0.6667, 0.6667, 0.2644], ["H", 0.6667, 0.1667, 0.2644], ["H", 0.8333, 0.5, 0.2644], ["H", 0.0, 0.8333, 0.2644], ["H", 1.0, 0.3333, 0.2644], ["Al", 0.2891, 0.5374, 0.7718], ["Al", 0.4362, 0.4679, 0.8194], ["Al", 0.8747, 0.252, 0.7908], ["O", 0.7212, 0.9956, 0.9112], ["O", 0.1835, 0.9999, 0.7594], ["O", 0.6918, 0.501, 0.7027], ["O", 0.9067, 0.7422, 0.7623], ["O", 0.9911, 0.5171, 0.8648], ["O", 0.24, 0.3696, 0.7537], ["O", 0.2174, 0.0883, 0.9684], ["O", 0.8628, 0.1981, 0.9586], ["O", 0.0852, 0.3795, 0.7013], ["O", 0.2241, 0.1801, 0.7101], ["Al", 0.1596, 0.3218, 0.8215], ["Al", 0.1308, 0.5349, 0.6798], ["Al", 0.0445, 0.1298, 0.8732], ["Al", 0.7514, 0.8886, 0.8861], ["O", 0.3005, 0.2862, 0.8176], ["O", 0.6627, 0.3403, 0.653], ["O", 0.0963, 0.7126, 0.8139], ["Al", 0.2088, 0.6937, 0.9443], ["O", 0.2935, 0.592, 0.6574], ["Al", 0.6715, 0.4081, 0.791], ["Lu", 0.7967, 0.7186, 0.8082], ["Al", 0.5666, 0.8632, 0.9306], ["O", 0.4696, 0.1815, 0.9538], ["O", 0.984, 0.427, 0.8042], ["O", 0.4349, 0.0631, 0.7547], ["Al", 0.0032, 0.9344, 0.7605], ["O", 0.5755, 0.7485, 0.8914], ["O", 0.1293, 0.6893, 0.9109], ["O", 0.4571, 0.4598, 0.9612], ["O", 0.3951, 0.0257, 0.9096], ["O", 0.4575, 0.2837, 0.7331], ["Al", 0.5567, 0.1185, 0.9292], ["Al", 0.6649, 0.4956, 0.6661], ["Al", 0.5956, 0.9226, 0.6811], ["O", 0.2098, 0.3185, 0.6543], ["O", 0.7338, 0.48, 0.7533], ["O", 0.7124, 0.2306, 0.9122], ["O", 0.4773, 0.4929, 0.8578], ["Al", 0.2797, 0.7649, 0.8884], ["O", 0.2349, 0.8542, 0.961], ["O", 0.9565, 0.9817, 0.9601], ["O", 0.9175, 0.2212, 0.7517], ["O", 0.8425, 0.2054, 0.656], ["Al", 0.113, 0.4533, 0.88], ["O", 0.2599, 0.9924, 0.8133], ["O", 0.6387, 0.8208, 0.6576], ["O", 0.6802, 0.239, 0.7079], ["O", 0.6956, 0.413, 0.963], ["Al", 0.6067, 0.9058, 0.7941], ["Al", 0.8178, 0.0472, 0.7366], ["O", 0.5058, 0.4837, 0.6522], ["O", 0.6699, 0.9262, 0.7567], ["O", 0.4735, 0.9499, 0.7971], ["O", 0.5883, 0.5163, 0.7999], ["O", 0.2926, 0.4981, 0.8094], ["O", 0.5506, 0.9916, 0.9555], ["O", 0.0019, 0.5129, 0.6561], ["O", 0.1692, 0.6811, 0.7018], ["O", 0.2369, 0.783, 0.7586], ["Al", 0.0807, 0.3604, 0.7397], ["O", 0.1329, 0.519, 0.7563], ["O", 0.7572, 0.0061, 0.7], ["O", 0.8699, 0.0106, 0.8585], ["O", 0.4488, 0.6798, 0.7644], ["O", 0.1431, 0.8483, 0.6546], ["Lu", 0.9714, 0.7276, 0.8899], ["Al", 0.8221, 0.3913, 0.8896], ["Al", 0.3049, 0.4608, 0.9454], ["Al", 0.9641, 0.5396, 0.8285], ["O", 0.9991, 0.1989, 0.8079], ["O", 0.27, 0.9405, 0.7081], ["Al", 0.8609, 0.0177, 0.8182], ["Lu", 0.0568, 0.1745, 0.6857], ["Al", 0.7917, 0.6412, 0.7308], ["O", 0.4739, 0.8249, 0.7105], ["O", 0.7908, 0.6612, 0.6533], ["O", 0.9396, 0.7684, 0.8463], ["Al", 0.5602, 0.1279, 0.7841], ["O", 0.2942, 0.4733, 0.9081], ["O", 0.2793, 0.6212, 0.8695], ["O", 0.6574, 0.8057, 0.9566], ["O", 0.0066, 0.1421, 0.9107], ["O", 0.5587, 0.0353, 0.6592], ["O", 0.3934, 0.4915, 0.7051], ["Al", 0.7022, 0.2165, 0.6716], ["O", 0.1851, 0.0485, 0.9163], ["O", 0.3843, 0.78, 0.9201], ["Al", 0.2939, 0.0249, 0.9426], ["Al", 0.111, 0.8026, 0.6905], ["O", 0.1398, 0.0497, 0.8599], ["Al", 0.3568, 0.4766, 0.6688], ["Al", 0.5641, 0.7661, 0.7365], ["O", 0.7045, 0.3953, 0.8637], ["Al", 0.8588, 0.5443, 0.9486], ["O", 0.1194, 0.3126, 0.8597], ["Al", 0.1033, 0.1222, 0.9407], ["Al", 0.3014, 0.9372, 0.7792], ["Al", 0.6383, 0.3513, 0.7254], ["Al", 0.5324, 0.3629, 0.945], ["O", 0.5141, 0.3799, 0.9092], ["O", 0.726, 0.2743, 0.7793], ["O", 0.6831, 0.8315, 0.8165], ["O", 0.9489, 0.0025, 0.7306], ["O", 0.8428, 0.5365, 0.9115], ["Al", 0.8228, 0.8264, 0.9442], ["O", 0.8472, 0.6933, 0.9608], ["O", 0.9394, 0.9406, 0.796], ["Al", 0.5415, 0.3702, 0.8728], ["O", 0.5148, 0.2408, 0.8038], ["Lu", 0.0231, 0.6199, 0.7719], ["Lu", 0.8215, 0.8359, 0.6843], ["Al", 0.1213, 0.8658, 0.8353], ["Al", 0.3115, 0.0914, 0.7308], ["Al", 0.4212, 0.5888, 0.8824], ["O", 0.747, 0.0794, 0.8044], ["O", 0.2831, 0.5981, 0.9627], ["O", 0.8482, 0.8228, 0.9063], ["Al", 0.8589, 0.1837, 0.9208], ["O", 0.9601, 0.3495, 0.9017], ["O", 0.6895, 0.7258, 0.7234], ["Al", 0.3408, 0.3458, 0.7263], ["O", 0.2167, 0.8677, 0.8688], ["O", 0.9444, 0.7507, 0.7057], ["O", 0.1705, 0.2987, 0.9592], ["O", 0.9777, 0.0018, 0.657], ["O", 0.8287, 0.537, 0.8078], ["Al", 0.3118, 0.8148, 0.723], ["Al", 0.2788, 0.0521, 0.8832], ["O", 0.019, 0.5674, 0.9623], ["O", 0.4121, 0.1945, 0.8618], ["Al", 0.358, 0.1687, 0.8246]]}, "definitions": "The barrier for holes is the channel's valence edge less the insulator's, and that for electrons is the insulator's conduction edge less the channel's. By our own rule, the glass's valence edge passes over one filled level for every 20 anions, which in oxides usually puts it 0.2 to 0.7 eV under the highest, and with nitrogen can put it further. Its conduction edge passes over up to as many empty levels that are spread over fewer than ten atoms.", "run_times": ["r²SCAN and HSE06 on the channel's crystal (4 atoms): 11 s on 16 vCPUs (Intel Xeon).", "melt, quench and vibrations of the glass with PET-MAD, 6 runs (120 atoms): 3,182 to 3,355 s each on 4 vCPUs (AMD EPYC).", "r²SCAN relaxation of the glass in the DFT code, 6 runs (120 atoms): 124 to 582 s each on 16 vCPUs (AMD EPYC, Intel Xeon).", "levels of the glass in the DFT code, once with HSE06 and twice with dielectric-dependent PBE0, 6 runs (120 atoms): 195 to 368 s each on 16 vCPUs (AMD EPYC, Intel Xeon).", "melt and quench of the insulator on the channel with PET-MAD, 10 runs (302 atoms): 907 to 1,875 s each on 16 vCPUs (AMD EPYC, Intel Xeon).", "r²SCAN relaxation of the stack in the DFT code, 10 runs (392 atoms): 325 to 729 s each on 16 vCPUs (AMD EPYC, Intel Xeon)."]}